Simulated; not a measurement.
{"formula": "Pr4SiBr6", "space_group": "Pbam", "property": "band gap", "method": {"name": "HSE06, without phonons or spin–orbit coupling", "program": "our DFT code", "known_error": "In our tests HSE06 closed several narrow gaps, of up to 0.3 eV, and an optical one of 0.75 eV. A zero can also be false where the real crystal has a lower symmetry."}, "notes": ["The calculation keeps the crystal's symmetry, so it could miss a gap that needs orbitals or charges to order, or atoms to pair.", "The remaining notes are on the crystal's structure and ground state.", "Pr is calculated as trivalent, with its 4f electrons held in the core, so their moment and levels are left out. Its PAW file is pslibrary's, regenerated with an added f projector that was set by agreement with VASP."], "structure": {"cell": {"a": 13.531, "b": 14.466, "c": 4.214}, "sites": [["Pr", "4g", 0.115, 0.1651, 0], ["Pr", "4h", 0.1252, 0.9237, 0.5], ["Si", "2a", 0, 0, 0], ["Br", "4g", 0.2317, 0.3471, 0], ["Br", "4h", -0.0085, 0.258, 0.5], ["Br", "4h", 0.2442, 0.5974, 0.5]], "relaxed_in": "r²SCAN+rVV10", "starting_structure": "a guess, made by putting other elements into another crystal's structure, and relaxing or resizing it with learned potentials"}, "values": {"band_gap_eV": 0.0}, "ground_state": {"method": "r²SCAN+rVV10", "program": "our DFT code", "energy_above_hull_meV_per_atom": 32, "band_gap_eV": 0.0, "magnetic_order_without_4f_moments": "none"}, "run_times": {"this_property": ["Our DFT code, HSE06 single point with band energies (22 atoms, 10 k-points, bands at 7 k-points): 5.7 min on 32 vCPUs (Intel Xeon)."]}}